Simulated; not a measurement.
{"formula": "Fe(SeO4)F", "space_group": "C2/c", "property": "altermagnetism and spin splitting", "method": {"name": "r²SCAN+U (U = 2.5 eV on Fe)", "program": "dft", "known_error": "Its classing of a given order agreed with a second analysis for all 137 antiferromagnets in our tests, so it is as sure as the calculated order and structure."}, "notes": ["These values belong to the calculated collinear order, which may well not be the real one, and another order would have others.", "In the calculated order, spins are opposed in all of the Fe–Fe pairs at 3.76 Å and in none at 5.25 Å. The real crystal's pattern can be another.", "The remaining notes are on the crystal's structure and ground state.", "In our tests on oxides, the gap in r²SCAN with a U missed measured ones by 0.5 eV on average, and was about as often too wide as too narrow.", "r²SCAN+U can choose the wrong magnetic order, or give one to a crystal that really has none."], "caution": "Some of these results are doubtful; see the notes after them.", "structure": {"cell": {"a": 7.587, "b": 7.308, "c": 7.513, "beta": 120.13}, "sites": [["Fe", "4a", 0, 0, 0], ["Se", "4e", 0, 0.3881, 0.25], ["O", "8f", 0.0185, 0.2639, 0.4416], ["O", "8f", 0.1975, 0.4757, 0.8385], ["F", "4e", 0, 0.9303, 0.25]], "relaxed_in": "r²SCAN+U (U = 2.5 eV on Fe)", "starting_structure": "a calculated one, made by putting other elements into a structure from the Materials Project or the Crystallography Open Database and relaxing it with the learned potential PET-OMat"}, "values": {"is_altermagnet": false, "largest_spin_moment_within_a_sphere_μB": 4.04, "best_other_order_less_best_altermagnet_meV_per_magnetic_atom": -0.1}, "ground_state": {"method": "r²SCAN+U", "program": "dft", "energy_above_hull_meV_per_atom": 0, "magnetic_order": "antiferromagnetic"}, "notes_on_the_results": {"notes": ["It isn't an altermagnet, since a translation takes one spin's atoms to the other's, which makes the two spins' bands the same at every k-point. Of the orders that were searched, the best altermagnet lies within 0.5 meV per Fe of it, which is too close to rank. That compares the best order of each sort on the structure and k-points of the search's rougher runs, and so leaves out what each gains by relaxing. The two oppose about the same shares of the near pairs of spins, so a list of orders by those shares may show them as one."]}}